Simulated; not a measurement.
{"subject": "a clean grain boundary", "material": "Sn (β-tin)", "boundary": "(314) twin boundary", "method": "Plane-wave PAW DFT in our DFT code, at 0 K, without vibrations or spin–orbit coupling. The cell is a periodic bicrystal of 78 atoms, with two equivalent boundaries about 15 Å apart. r²SCAN relaxed its atoms (to 0.01 eV/Å, from a shaken start in place of the program's test for saddles) and its third vector, with the other two held at r²SCAN's bulk lattice. The boundary's energy is the bicrystal's excess over the perfect crystal, on the same k-points in the plane. The work of separation is the energy to part one boundary into two faces in the same repeat, so it has no plastic work and no larger reconstruction. The faces are as the cut leaves them, and may keep part of the boundary. r²SCAN relaxed the faces on a coarser mesh, and their energy is on the bicrystal's. The values in PBEsol and RPBE are single points on r²SCAN's structures, scaled evenly to each method's own bulk volume. The bicrystal's mesh has 58 k-points, a Gaussian smearing of 0.15 eV is extrapolated to none, and the smooth cutoff's middle is 450 eV in r²SCAN, 450 eV in PBEsol and 450 eV in RPBE. The search for lower electronic states was on for these energies.", "search": "Potentials only proposed the structures. 20,246 trials, many with annealing, varied the grains' slide and the boundary's number of atoms, in repeats of up to 2 coincidence cells. Most ran on the learned potential NEP89, and the learned potential PET-MAD ranked the best. The first two searches, which were independent, ended on the same energy. r²SCAN relaxed 4 candidates, and this is the lowest that ended soundly, or the simplest within 0.003 J/m² plus 0.7% of it. The cut is the weakest that the potential found among 58 flat and wavy ones, with the two weakest compared in r²SCAN.", "lab_check": "This sort missed its lab check, of clean boundaries in metals. The median of three of our higher-energy boundaries stood for a polycrystal. The energies were measured hot, and ours are at 0 K. Works of separation are unchecked.", "our_tests": "These are of samples from all our crystals. Of 62 boundaries searched again, about three times as long and from other seeds, 4 fell by 3 to 5% in energy and no other by over 1%. In 30, grains 1.7 times as thick changed the energy by 1.3% on average (at most 6.5%), and the excess volume by 0.03 Å (10% of its mean). Relaxing 13 again, with no symmetry and the program's own tolerances and test for saddles, left 12 within 0.5%, while one grain of the other transformed. On six, VASP's r²SCAN was within 3% of our DFT code's in the work of separation, and in the energy within 4%, or 0.003 J/m² for a twin of 0.02.", "doubts": ["In our r²SCAN single points α-tin lies about 0.12 eV an atom below β-tin, and the simple hexagonal form only 0.006 above, so open or wide cores may be favoured.", "Some of these results are doubtful; see the notes after them."], "geometry": {"relation": "The upper grain is the lower one turned by 180° about the boundary's normal.", "disorientation_deg": 47, "lower_grain's_directions": {"x": "[11-1]"}, "r²SCAN_lattice_constants_A": [5.883, 5.883, 3.189], "in_series": ["twins by 180° about the boundary's normal"]}, "boundary_energy_J_m2": {"r²SCAN": 0.228, "PBEsol": 0.271, "RPBE": 0.163}, "work_of_separation_J_m2": {"r²SCAN": 0.7, "PBEsol": 0.88, "RPBE": 0.43}, "agreement": "The methods agree on the sign of the boundary's energy, and span 47% of r²SCAN's value. The methods agree on the sign of the work of separation, and span 64% of r²SCAN's value.", "r²SCAN_plain_faces": {"about": "r²SCAN relaxed the perfect crystal's slab, 14 Å thick or more and in its smallest repeat, at the flat cut on this plane that the potential found weakest. Where the grains' planes differ, it's the mean of their two slabs. The work to those faces is the work of that cleaving less the boundary's energy. ", "work_of_cleaving_the_perfect_crystal_J_m2": 0.9, "work_of_separation_to_those_faces_J_m2": 0.68}, "r²SCAN_form": {"about": "A bond joins atoms within 4.12 Å. An atom is disturbed if its nearest shells, of twelve or more atoms, lie, as a root mean square, over a tenth of the shortest bond from their places in either grain. A hole's radius is the distance from its middle to the nearest nucleus. Counts are for one boundary.", "excess_volume_A3_per_A2": 0.3, "repeat_in_coincidence_cells": 1, "repeat's_area_A2": 75.3, "the_boundary's_plane_is": "no mirror or glide plane", "disturbed_atoms_per_nm2": 25.2, "net_bonds_missing_per_nm2": 9.3, "bonds_cut_in_separation_per_nm2": 31.9, "shortest_distances_A": {"bicrystal": {"Sn–Sn": 2.93}, "bulk": {"Sn–Sn": 3.05}}, "roomiest_hole's_radius_A": {"bicrystal": 2.67, "bulk": 2.27}}, "r²SCAN_sites": {"about": "The 12 most disturbed of the boundary's unlike sites, and then the bulk's.", "columns": ["element", "height_over_the_boundary_A", "in_each_repeat", "bonds", "shortest_bond_A", "mean_bond_A", "voronoi_volume_A3", "bader_charge_e"], "rows": [["Sn", -1.07, 1, 9, 3.05, 3.29, 28.5, 0.02], ["Sn", 0.51, 1, 10, 2.95, 3.47, 30.1, 0.03], ["Sn", -0.1, 1, 11, 2.95, 3.46, 27.5, -0.05], ["Sn", 1.45, 1, 9, 2.95, 3.37, 29.3, 0.02], ["Sn", -1.09, 1, 8, 2.93, 3.38, 31.2, 0.02], ["Sn", -0.03, 1, 8, 3.05, 3.32, 29.5, 0.01], ["Sn", 1.91, 1, 9, 2.93, 3.41, 29.1, 0.0], ["Sn", -1.47, 1, 8, 2.93, 3.24, 27.9, -0.08], ["Sn", 2.25, 1, 8, 2.93, 3.31, 29.2, -0.03], ["Sn", 1.84, 1, 8, 2.95, 3.23, 27.8, -0.05], ["Sn", -2.22, 1, 9, 3.02, 3.35, 29.1, -0.02], ["Sn", 0.82, 1, 10, 3.01, 3.45, 29.1, 0.01], ["Sn", "bulk", null, 10, 3.05, 3.37, 27.6, 0.0]]}, "r²SCAN_other_forms": [{"repeat_in_coincidence_cells": 1, "boundary_energy_J_m2": 0.229, "excess_volume_A3_per_A2": 0.31}, {"repeat_in_coincidence_cells": 1, "boundary_energy_J_m2": 0.247, "excess_volume_A3_per_A2": 0.32}], "r²SCAN_structure": {"about": "The relaxed bicrystal, in Cartesian Å. One boundary lies at z = 14.59, and the other at about 0.", "cell": [[4.455, 0.0, 0.0], [-1.141, 16.905, 0.0], [0.0, 0.0, 29.183]], "atoms": ["Sn 0.10 13.33 0.51", "Sn 0.44 0.79 0.82", "Sn 1.90 6.95 1.45", "Sn 4.03 4.94 1.84", "Sn 3.65 9.44 1.91", "Sn 1.45 11.36 2.25", "Sn 0.78 15.90 2.96", "Sn 2.99 13.84 3.10", "Sn 1.45 3.35 3.62", "Sn 3.70 1.29 3.72", "Sn 0.69 7.78 4.17", "Sn 2.95 5.78 4.75", "Sn 0.18 12.05 4.93", "Sn 2.45 9.98 5.33", "Sn -0.45 16.48 5.80", "Sn 1.80 14.37 6.06", "Sn 0.21 3.89 6.43", "Sn 2.46 1.85 6.76", "Sn -0.42 8.19 7.25", "Sn 1.81 6.16 7.66", "Sn 3.48 12.61 7.94", "Sn 1.25 10.56 8.15", "Sn 3.99 0.11 8.74", "Sn 0.61 15.00 8.95", "Sn 3.55 4.43 9.54", "Sn 1.35 2.33 9.68", "Sn 2.85 8.84 10.11", "Sn 0.62 6.83 10.58", "Sn 2.28 13.22 10.68", "Sn 0.14 11.09 11.19", "Sn 2.94 0.51 11.77", "Sn -0.46 15.35 12.00", "Sn 2.38 5.05 12.37", "Sn 0.21 2.96 12.53", "Sn 1.68 9.33 13.13", "Sn 3.87 7.43 13.51", "Sn 2.78 12.15 13.52", "Sn 1.69 1.13 14.49", "Sn 0.65 14.06 14.56", "Sn 3.22 3.58 15.10", "Sn 2.88 16.12 15.41", "Sn 1.41 9.95 16.05", "Sn -0.72 11.96 16.43", "Sn -0.33 7.46 16.51", "Sn 1.86 5.54 16.84", "Sn 2.53 1.00 17.55", "Sn 0.32 3.06 17.69", "Sn 1.86 13.55 18.22", "Sn -0.39 15.62 18.31", "Sn 2.62 9.12 18.76", "Sn 0.36 11.13 19.34", "Sn 3.14 4.86 19.52", "Sn 0.87 6.92 19.92", "Sn 3.76 0.43 20.40", "Sn 1.51 2.54 20.65", "Sn 3.11 13.01 21.02", "Sn 0.85 15.06 21.35", "Sn 3.73 8.71 21.84", "Sn 1.50 10.74 22.25", "Sn -0.17 4.30 22.53", "Sn 2.06 6.35 22.74", "Sn -0.68 16.79 23.33", "Sn 2.70 1.91 23.54", "Sn -0.24 12.48 24.13", "Sn 1.96 14.57 24.28", "Sn 0.47 8.07 24.70", "Sn 2.69 10.07 25.17", "Sn 1.03 3.69 25.28", "Sn 3.18 5.82 25.78", "Sn 0.38 16.39 26.37", "Sn 3.78 1.56 26.59", "Sn 0.93 11.85 26.96", "Sn 3.10 13.94 27.12", "Sn 1.64 7.57 27.72", "Sn -0.55 9.48 28.10", "Sn 0.54 4.76 28.11", "Sn 1.63 15.77 29.08", "Sn 2.66 2.84 29.15"]}, "notes_on_the_results": {"doubts": ["Few or none of the search's random starts led straight to this form, so a lower one may well exist.", "The grains are distorted even in their middles (an atom's neighbours lie up to 0.16 Å from their places), so the two boundaries interact. ", "Its other forms may differ from it only in their grains' thickness.", "So small an energy is sensitive to the k-points. "]}, "run_times": ["search for the boundary's low forms, on the learned potential NEP89 (in LAMMPS) and the learned potential PET-MAD, 6 runs: 793 to 1,081 s each on 16 vCPUs (AMD EPYC, Intel Xeon).", "r²SCAN relaxation of the bulk, in our DFT code (2 atoms): 117 s on 16 vCPUs (AMD EPYC).", "r²SCAN relaxation of one form of the boundary, with single points of it and of the perfect crystal, in our DFT code, 3 runs (78 to 82 atoms): 940 to 1,185 s each on 16 vCPUs (Intel Xeon, Intel Xeon Platinum 8488C).", "r²SCAN relaxation of one form of the boundary, with single points of it and of the perfect crystal, in our DFT code (166 atoms): 839 s on 32 vCPUs (AMD EPYC 9755).", "r²SCAN single points of the bicrystal and the perfect crystal, in our DFT code (78 atoms): 439 s on 16 vCPUs (Intel Xeon).", "search for the weakest cut, on the learned potential PET-MAD (78 atoms): 70 s on 16 vCPUs (Intel Xeon).", "r²SCAN relaxation and single point of the cleaved cell, in our DFT code, 2 runs (78 atoms): 1,010 to 1,153 s each on 16 vCPUs (Intel Xeon).", "PBEsol relaxation of the bulk, in our DFT code (2 atoms): 77 s on 16 vCPUs (AMD EPYC).", "PBEsol single points of the bicrystal and the perfect crystal, in our DFT code (78 atoms): 22 s on one H100.", "PBEsol single point of the cleaved cell, in our DFT code (78 atoms): 19 s on one H100.", "RPBE relaxation of the bulk, in our DFT code (2 atoms): 103 s on 16 vCPUs (AMD EPYC).", "RPBE single points of the bicrystal and the perfect crystal, in our DFT code (78 atoms): 23 s on one H100.", "RPBE single point of the cleaved cell, in our DFT code (78 atoms): 21 s on one H100.", "r²SCAN single points of the bicrystal and the perfect crystal, in our DFT code, 2 runs (80 to 82 atoms): 24 to 26 s each on one H100.", "search for the perfect crystal's weakest flat cut, on the learned potential PET-MAD (40 atoms): 29 s on 8 vCPUs (AMD EPYC).", "r²SCAN relaxation and single point of the cleaved cell, in our DFT code (40 atoms): 27 s on one H100."]}